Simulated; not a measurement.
{"series": "The resistance of the (22-47)[1-100] symmetric tilt boundary in hcp conductors", "what_changes": "the conductor, and with it any crystal structure and the boundary's lowest form, such as which element lies on its plane", "about": "These values are gathered from the members' own records, and the series may have further members that aren't given here. A pair of members is compared in the methods that have both. The methods disagree on it if two put it in opposite orders, each by more than any stated margin, and it's otherwise too close to tell if one is within that margin. Signs are counted likewise. A percentage is null where the mean size is within the margin. Agreement between methods doesn't show that they're right.", "quantities": [{"quantity": "the specific resistance at 300 K, in fΩ m²", "methods_and_checks": [{"for": ["Co (hcp)"], "about": "The resistance leaves out the perfect crystals' ballistic one. In a magnet each spin's resistance is found alone, and the two are combined in parallel. This method missed its lab check. As a share of what measured polycrystals show for each boundary crossed, which is itself uncertain by up to twofold, the median resistance of clean coincidence boundaries was about 90% in Al, 20% in Cu and 20% in Ni. Against less certain measurements it was about 50% in Au and 80% in Mo. Aluminium's coherent twin resisted 9 times as much as in its one measurement, in each of two programs. Earlier studies by this method missed too, as real boundaries in bulk metals resisted more than the calculated ones."}, {"for": ["Ru (hcp)"], "about": "Landauer transmission from plane-wave DFT, in r²SCAN, PBEsol and LAK (the meta-GGA of Lebeda, Aschebrock and Kümmel), across one flat, ordered boundary that r²SCAN relaxed from potentials' proposals. The resistance leaves out the perfect crystals' ballistic one. This method missed its lab check. As a share of what measured polycrystals show for each boundary crossed, which is itself uncertain by up to twofold, the median resistance of clean coincidence boundaries was about 90% in Al, 20% in Cu and 20% in Ni. Against less certain measurements it was about 50% in Au and 80% in Mo. Aluminium's coherent twin resisted 9 times as much as in its one measurement, in each of two programs. Earlier studies by this method missed too, as real boundaries in bulk metals resisted more than the calculated ones."}], "members": [{"member": "Co (hcp)"}, {"member": "Ru (hcp)", "note": "In the transmission's longer slab r²SCAN leaves a force of 0.12 eV/Å on a relaxed atom.", "r²SCAN": 0.721, "PBEsol": 0.719, "LAK": 0.733}]}]}